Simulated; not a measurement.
{"formula": "Sc3PdGa", "space_group": "Cmcm", "property": "electric field gradients and quadrupole couplings", "method": {"name": "r²SCAN", "program": "our DFT code", "known_error": "In our tests on 74 crystals, none a known magnet or with a U, 83 quadrupole couplings lay typically 10% from the measured ones, but small ones can be far off, and in four salts with nearly degenerate d orbitals Fe's Mössbauer splittings were mostly 1.6 to 3 times too large."}, "notes": ["The gradients are for atoms at rest. Vzz is the tensor's principal value of largest size. A coupling is the size of eQVzz/h, for the isotope's tabulated quadrupole moment Q (Stone, IAEA, INDC(NDS)-0833, 2021). A site's number counts its element's sites in the structure's order.", "The gradient at Pd is what is left of large parts that cancel. In our repeats of gradients over 0.3 × 10²¹ V/m² that passed our other checks, our DFT code's and VASP's sizes differed by over a quarter at 3 of 36 sites of Pd and 12 of 55 of Pt.", "The gradients are those of the magnetic state, whose order, uneven filling of the orbitals or slight distortion can give a site a gradient or an asymmetry that the structure's symmetry forbids. Where it makes a site's atoms differ, the largest is given. An NQR line leaves out the hyperfine field of that order, which would split it.", "The remaining notes are on the crystal's structure and ground state.", "r²SCAN can give a metal moments that are too large, or that the real one lacks, and can choose the wrong order."], "caution": "Some of these results are doubtful; see the notes after them.", "structure": {"cell": {"a": 4.729, "b": 17.65, "c": 4.714}, "sites": [["Sc", "4c", 0, 0.0621, 0.25], ["Sc", "4c", 0, 0.2497, 0.25], ["Sc", "4c", 0, 0.4364, 0.25], ["Pd", "4c", 0, 0.6565, 0.25], ["Ga", "4c", 0, 0.8459, 0.25]], "relaxed_in": "r²SCAN", "starting_structure": "a calculated one from the Alexandria database"}, "values": {"sites": {"Sc1": {"Vzz_1e21_V_per_m2": 0.94, "asymmetry": 0.51, "isotope": "45Sc", "quadrupole_coupling_size_MHz": 5.02, "highest_NQR_line_MHz": 1.05}, "Sc2": {"Vzz_1e21_V_per_m2": null}, "Sc3": {"Vzz_1e21_V_per_m2": 0.88, "asymmetry": 0.59, "isotope": "45Sc", "quadrupole_coupling_size_MHz": 4.66, "highest_NQR_line_MHz": 0.963}, "Pd": {"Vzz_1e21_V_per_m2": 0.55, "asymmetry": 0.67, "isotope": "105Pd", "quadrupole_coupling_size_MHz": 8.79, "highest_NQR_line_MHz": 2.46}, "Ga": {"Vzz_1e21_V_per_m2": -1.3, "asymmetry": 0.0, "Vzz_axis": "along b", "isotope": "69Ga", "quadrupole_coupling_size_MHz": 5.37, "highest_NQR_line_MHz": 2.69}}}, "ground_state": {"method": "r²SCAN", "program": "our DFT code", "energy_above_hull_meV_per_atom": 86, "magnetic_order": "antiferromagnetic"}, "notes_on_the_results": {"notes": ["In 10²¹ V/m², Vzz comes out as +0.06 (asymmetry 0.80) at Sc2. That isn't given as a value, since it changes much with the k-points.", "By Löwdin's projections, Ga's p orbital along the axis of Vzz holds 1.01 electrons, and the two across it 0.97 each on average. These counts move charge from anions to cations, so they compare only between sites with like neighbours, and to about 0.03 electron. In our tests an imbalance of under 0.2 electron followed the gradient poorly.", "At Sc1, Sc3 and Pd, a coarser mesh of k-points may change the gradient by up to a quarter, or by 0.04 × 10²¹ V/m² where it is small.", "Where the asymmetry is near 1, Vzz's sign and axis say little."]}, "run_times": {"this_property": ["Our DFT code, r²SCAN single point with electric field gradients, 2 runs (20 atoms, spin-polarised): 2.8 min (224 k-points) and 4.6 min (504 k-points) on 16 vCPUs (Intel Xeon).", "Our DFT code, r²SCAN single point (20 atoms, 224 k-points, spin-polarised): 85 s on 16 vCPUs (AMD EPYC).", "Together these used 2.3 vCPU-hours."]}}